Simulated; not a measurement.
{"molecule": "Cu(NEtMe)", "what": "How (ethylmethylamido)copper ionises, takes up an electron and breaks into ions, in the gas", "formula": "C3H8CuN", "ligands": {"NEtMe": "ethylmethylamido"}, "about": "Each species is calculated as one molecule in vacuum, in its lowest form found. Molecules are chosen to fill series, and some have never been made.", "series": ["The ions of M(NEtMe), in the gas", "The ions of CuX, in the gas", "Ions by the loss of NEtMe from M(NEtMe), in the gas", "Ions by the loss of X from CuX, in the gas"], "method": {"program": "PySCF 2.15.1, with density fitting. Our own code converges most of its orbitals, by direct minimisation, moves the atoms, and does some of its sums in a faster order.", "structures": "Relaxed in ωB97X-D3(BJ) and def2-TZVP (def2-SVP on C and H past 12 atoms), with core potentials beyond Kr, and with diffuse s and p functions for an anion. Differences of its forces gave the harmonic vibrations. Hirshfeld's charges and spins rest on spherical, spin-restricted Hartree–Fock atoms in their ground configurations, with fractional fillings.", "search": "A neutral's shapes, conformers and spins were searched with the learned potential OrbMol-v2, and then with DFT. Each ion was relaxed in its likely spins, first in def2-SVP, from the neutral's structure, from forms that the potential proposed and, with up to 8 atoms, from stretched and bent ones. It's the lowest form that any start reached, even if its bonds changed. Other isomers weren't searched for, and may lie lower.", "energies": "Differences of single points on those structures, with all electrons and scalar relativity (X2C), in x2c-TZVPPall with diffuse s, p and d functions (on H, x2c-TZVPall with a diffuse s). Each electronic state is the lowest found in ωB97X-D3(BJ), and the other methods start from it. Open shells are unrestricted, and so is a singlet where that was found to lower it. The main method is ωB97M-V, whose VV10 term is added after convergence, and B2GP-PLYP is a double hybrid. Each species has the spin that is lowest in ωB97M-V, unless all three other functionals put another lower. PBE0, and r²SCAN more so, tend to spread a hole or an extra electron too widely, which makes such ions too stable. An anion counts only if it holds its electron, in ωB97M-V and at its own structure, since the energy of one that doesn't depends on the basis.", "CCSD(T)": "On BHandHLYP's determinant of the same state, in x2c-QZVPPall with diffuse s to f functions (on H, x2c-TZVPPall with diffuse s and p). The empty orbitals are cut to the natural ones with fillings over about 10⁻⁴, and MP2 adds the rest. The valence is correlated, with the outer core of groups 1 to 12 and the filled d shell of groups 13 and 14. It isn't extrapolated to a complete basis.", "shared_terms": "Every method's value includes the same spin–orbit shift, from two-component X2C with Boettger's screening, in a split-valence basis, with 30% exact and 70% non-collinear Slater exchange, whose spin part is scaled where a transition metal's spin would otherwise change. In tests that scaling itself lowered a state by up to 0.14 eV (2% of an ionisation energy), and which states had it isn't recorded. The shift can also miss much of a degenerate level's lowering, which matters most in small radicals of heavy metals. Adiabatic values and thresholds are for 0 K, with the same unscaled zero-point energies. Vertical ones have none. An affinity is positive where the anion lies below the neutral.", "neutrals_whose_search_was_refined_in_PBE0-D3(BJ)_in_dft": ["Cu(NEtMe)", "NEtMe"]}, "checks_against_measurements": ["On 24 measured vertical ionisation energies of transition metals' compounds (d⁰ and d¹⁰ halides and oxides, metallocenes and two carbonyls), ωB97M-V is off by a mean of 0.22 eV (2.3%), which passes the limit of 5% that was set beforehand, as do its trends. It had no case like this one, so this counts as unchecked.", "On 23 measured adiabatic ionisation energies of transition metals' compounds (small oxides, carbonyls, Cp compounds and three monofluorides), ωB97M-V is off by a mean of 0.22 eV (2.9%), which passes the limit of 5% that was set beforehand, as do its trends. It had no case like this one, so this counts as unchecked.", "On 36 measured adiabatic electron affinities of transition metals' compounds (mostly oxides and carbonyls, with only two halides), ωB97M-V is off by a mean of 0.20 eV (9.8%), which passes the limit of 12% that was set beforehand, as do its trends. It had no case like this one, so this counts as unchecked.", "On 14 measured vertical detachment energies (two thirds of them of metal halides' closed-shell anions), ωB97M-V is off by a mean of 0.13 eV (2.7%), but that is too few to judge. It gave no value for 1 more. Its mean signed error is -2.0%, and its largest is 0.22 eV. Its differences between related molecules are 17% off, and 5 of the 5 that are clearly not zero have the right sign. The other methods' mean errors are PBE0-D3(BJ) 11.1% on 14, r²SCAN-D4 15.0% on 14, B2GP-PLYP-D3(BJ) 5.4% on 14, CCSD(T) 1.2% on 14.", "On 16 measured thresholds of dissociative ionisation (of halomethanes, three hydrides and three carbonyls), ωB97M-V is off by a mean of 0.25 eV (2.1%), which passes the limit of 3% that was set beforehand, as do its trends. It had no case like this one, so this counts as unchecked.", "Vertical affinities and the other thresholds have no check of their own."], "check_of_the_search": "120 of these molecules, of up to 25 atoms, were drawn at random and calculated again from other starts, with twice the search. Of 63 main-group ones, 59 kept their ionisation energies and adiabatic affinity within 0.05 eV (about 0.5% of an ionisation energy), and in 1 a value changed by over 0.2 eV or only one search found the ion. Of 57 with a transition metal, 54 kept their ionisation energies and adiabatic affinity within 0.05 eV (about 0.5% of an ionisation energy), and in none a value changed by over 0.2 eV or only one search found the ion.", "check_in_a_second_code": "Psi4 1.11 repeated ωB97M-V's single points for 56 small molecules drawn at random, from its own first guess and with no search for the electronic state. Of 99 adiabatic ionisation energies and affinities, 88 agree within 0.02 eV (about 0.2% of an ionisation energy, or 1% of an affinity), and 9 differ by over 0.1 eV. In 8 of those Psi4's total energies are the higher, as they would be if it stopped in a higher state. The median difference is 0.3 meV. ", "ionisation": {"vertical_ionisation_energy": {"eV": {"ωB97M-V": 6.88, "PBE0-D3(BJ)": 6.81, "r²SCAN-D4": 6.85, "B2GP-PLYP-D3(BJ)": 6.98, "CCSD(T)": 6.99}, "agreement": "They agree on its sign, and span 0.18 eV (3% of ωB97M-V's).", "of_which_eV": {"spin–orbit": 0.0}}, "adiabatic_ionisation_energy": {"eV": {"ωB97M-V": 6.6, "PBE0-D3(BJ)": 6.55, "r²SCAN-D4": 6.63, "B2GP-PLYP-D3(BJ)": 6.7, "CCSD(T)": 6.72}, "agreement": "They agree on its sign, and span 0.17 eV (3% of ωB97M-V's).", "of_which_eV": {"zero-point": -0.02, "spin–orbit": 0.0}}, "the_ion's_relaxation_from_the_neutral's_structure_in_ωB97M-V_eV": -0.27, "the_orbital_that_is_emptied_in_ωB97M-V": {"percent_on": {"N 2p": 69, "H 1s": 16, "Cu 3d": 5}, "rms_radius_Å": 1.6, "without_that_electron_it_is_a": "doublet"}}, "attachment": {"vertical_electron_affinity": {"eV": {"ωB97M-V": 0.67, "PBE0-D3(BJ)": 0.77, "r²SCAN-D4": 0.9, "B2GP-PLYP-D3(BJ)": 0.71, "CCSD(T)": 0.76}, "agreement": "They agree on its sign, and span 0.23 eV (34% of ωB97M-V's).", "of_which_eV": {"spin–orbit": 0.0}}, "adiabatic_electron_affinity": {"eV": {"ωB97M-V": 0.78, "PBE0-D3(BJ)": 0.86, "r²SCAN-D4": 0.97, "B2GP-PLYP-D3(BJ)": 0.78, "CCSD(T)": 0.82}, "agreement": "They agree on its sign, and span 0.19 eV (24% of ωB97M-V's).", "of_which_eV": {"zero-point": 0.05, "spin–orbit": 0.0}}, "anion's_vertical_detachment_energy": {"eV": {"ωB97M-V": 0.86, "PBE0-D3(BJ)": 0.96, "r²SCAN-D4": 1.11, "B2GP-PLYP-D3(BJ)": 0.9, "CCSD(T)": 0.94}, "agreement": "They agree on its sign, and span 0.25 eV (29% of ωB97M-V's).", "of_which_eV": {"spin–orbit": 0.0}}, "the_ion's_relaxation_from_the_neutral's_structure_in_ωB97M-V_eV": -0.06, "the_extra_electron's_orbital_in_the_relaxed_anion_in_ωB97M-V": {"percent_on": {"Cu 4s": 66, "N 2p": 8, "Cu 3d": 5, "beyond the free atoms' filled and partly filled shells": 16}, "rms_radius_Å": 2.4, "without_that_electron_it_is_a": "singlet"}}, "breaking": {"a_threshold_is": "The least energy that an electron has to bring, for two parts at rest in their lowest forms. An ion can appear later than that, since no barrier or rate of breaking is calculated, and attachment happens only at the molecule's resonances, which aren't calculated either. A negative threshold means that the step gives out energy. To break a bond into neutrals or an ion pair, an electron usually has to excite the molecule first, which can take several eV more than the energy given. Only the breaks that are listed were calculated, and another, such as one within a ligand or the loss of H2 or HX, may need less.", "breaks": [{"parts": [{"species": "Cu", "name": "copper atom", "spins": {"Cu": "doublet", "Cu⁺": "singlet", "Cu⁻": "singlet"}, "in_ωB97M-V_eV": {"adiabatic ionisation energy": 7.7, "adiabatic electron affinity": 1.09}}, {"species": "NEtMe", "name": "ethylmethylaminyl radical", "spins": {"NEtMe": "doublet", "NEtMe⁺": "singlet", "NEtMe⁻": "singlet"}, "in_ωB97M-V_eV": {"adiabatic ionisation energy, to NEtMe⁺ (rearranged)": 5.19, "adiabatic electron affinity": 0.57}, "notes": ["NEtMe⁺ has 1 stretched or broken C–H bond (1.97 Å) and 1 new N–H contact at a bonding distance (1.02 Å).", "In the search's def2-SVP, the lowest form with the neutral's bonds is a triplet 3.6 eV higher, which may not be a minimum."]}], "thresholds": [{"bond dissociation energy at 0 K": "Cu(NEtMe) → Cu + NEtMe", "eV": {"ωB97M-V": 1.9, "PBE0-D3(BJ)": 1.74, "r²SCAN-D4": 1.94, "B2GP-PLYP-D3(BJ)": 1.96, "CCSD(T)": 2.16}, "agreement": "They agree on its sign, and span 0.42 eV (22% of ωB97M-V's).", "of_which_eV": {"zero-point": -0.08, "spin–orbit": 0.0}}, {"dissociative ionisation": "e⁻ + Cu(NEtMe) → Cu⁺ + NEtMe + 2 e⁻", "eV": {"ωB97M-V": 9.6, "PBE0-D3(BJ)": 9.73, "r²SCAN-D4": 10.21, "B2GP-PLYP-D3(BJ)": 9.79, "CCSD(T)": 9.9}, "agreement": "They agree on its sign, and span 0.61 eV (6% of ωB97M-V's).", "of_which_eV": {"zero-point": -0.08, "spin–orbit": 0.0}, "dissociation_energy_of_Cu(NEtMe)⁺_into_these_in_ωB97M-V_eV": 3.0}, {"dissociative ionisation": "e⁻ + Cu(NEtMe) → Cu + NEtMe⁺ (rearranged) + 2 e⁻", "eV": {"ωB97M-V": 7.09, "PBE0-D3(BJ)": 7.01, "r²SCAN-D4": 7.31, "B2GP-PLYP-D3(BJ)": 7.13, "CCSD(T)": 7.38}, "agreement": "They agree on its sign, and span 0.37 eV (5% of ωB97M-V's).", "of_which_eV": {"zero-point": 0.05, "spin–orbit": 0.0}, "dissociation_energy_of_Cu(NEtMe)⁺_into_these_in_ωB97M-V_eV": 0.49}, {"dissociative attachment": "e⁻ + Cu(NEtMe) → Cu⁻ + NEtMe", "eV": {"ωB97M-V": 0.81, "PBE0-D3(BJ)": 0.65, "r²SCAN-D4": 0.7, "B2GP-PLYP-D3(BJ)": 0.89, "CCSD(T)": 0.93}, "agreement": "They agree on its sign, and span 0.28 eV (35% of ωB97M-V's).", "of_which_eV": {"zero-point": -0.08, "spin–orbit": 0.0}, "dissociation_energy_of_Cu(NEtMe)⁻_into_these_in_ωB97M-V_eV": 1.59}, {"dissociative attachment": "e⁻ + Cu(NEtMe) → Cu + NEtMe⁻", "eV": {"ωB97M-V": 1.33, "PBE0-D3(BJ)": 1.24, "r²SCAN-D4": 1.44, "B2GP-PLYP-D3(BJ)": 1.39, "CCSD(T)": 1.54}, "agreement": "They agree on its sign, and span 0.30 eV (23% of ωB97M-V's).", "of_which_eV": {"zero-point": -0.16, "spin–orbit": 0.0}, "dissociation_energy_of_Cu(NEtMe)⁻_into_these_in_ωB97M-V_eV": 2.11}, {"ion pair": "e⁻ + Cu(NEtMe) → Cu⁻ + NEtMe⁺ (rearranged) + e⁻", "eV": {"ωB97M-V": 6.0, "PBE0-D3(BJ)": 5.92, "r²SCAN-D4": 6.06, "B2GP-PLYP-D3(BJ)": 6.07, "CCSD(T)": 6.15}, "agreement": "They agree on its sign, and span 0.23 eV (4% of ωB97M-V's).", "of_which_eV": {"zero-point": 0.05, "spin–orbit": 0.0}}]}], "notes": ["In ωB97M-V the lowest dissociative ionisation here is e⁻ + Cu(NEtMe) → Cu + NEtMe⁺ (rearranged) + 2 e⁻, at 7.09 eV. It's the lowest in the other methods too.", "Of the thresholds given, the lowest whose ion keeps its own bonds is e⁻ + Cu(NEtMe) → Cu⁺ + NEtMe + 2 e⁻, at 9.60 eV.", "In ωB97M-V the lowest dissociative attachment here is e⁻ + Cu(NEtMe) → Cu⁻ + NEtMe, at 0.81 eV. It's the lowest in the other methods too."]}, "structures": [{"species": "Cu(NEtMe)", "spin": "singlet", "in_ωB97X-D3(BJ)": {"parts": [{"part": "Cu", "count": 1, "Hirshfeld_charge_e": 0.36}, {"part": "NEtMe", "count": 1, "distances_Å": {"Cu–N": 1.833}, "Hirshfeld_charge_e": -0.36}], "zero_point_energy_eV": 2.98, "atoms_Å": "Cu 0.000 0.000 0.000; C -2.468 -1.728 -0.260; C -2.175 -0.915 -1.515; N -1.330 0.226 -1.241; C -1.041 0.982 -2.441; H -1.540 -2.180 0.138; H -2.897 -1.083 0.524; H -3.174 -2.549 -0.463; H -3.139 -0.554 -1.935; H -1.745 -1.586 -2.294; H -0.415 1.860 -2.211; H -1.979 1.363 -2.897; H -0.521 0.397 -3.232"}}, {"species": "Cu(NEtMe)⁺", "spin": "doublet", "⟨S²⟩_in_ωB97M-V": 0.76, "spins_relaxed": ["doublet", "quartet"], "starts_relaxed": {"by the learned potential": 18, "by DFT": 3}, "in_ωB97X-D3(BJ)": {"parts": [{"part": "Cu", "count": 1, "Hirshfeld_charge_e": 0.63, "Hirshfeld_spin": 0.07}, {"part": "NEtMe", "count": 1, "distances_Å": {"Cu–N": 1.897}, "Hirshfeld_charge_e": 0.37, "Hirshfeld_spin": 0.93}], "zero_point_energy_eV": 2.963, "atoms_Å": "Cu 0.000 0.000 0.000; C -1.999 -2.003 -0.619; C -1.890 -1.113 -1.845; N -0.875 -0.093 -1.680; C -0.600 0.721 -2.838; H -1.053 -2.540 -0.434; H -2.272 -1.413 0.274; H -2.783 -2.763 -0.752; H -2.846 -0.596 -2.059; H -1.652 -1.693 -2.757; H -0.036 1.623 -2.565; H -1.533 0.996 -3.357; H 0.009 0.128 -3.548"}}, {"species": "Cu(NEtMe)⁻", "spin": "doublet", "⟨S²⟩_in_ωB97M-V": 0.76, "starts_relaxed": {"by the learned potential": 14, "by DFT": 3}, "in_ωB97X-D3(BJ)": {"parts": [{"part": "Cu", "count": 1, "Hirshfeld_charge_e": -0.35, "Hirshfeld_spin": 0.9}, {"part": "NEtMe", "count": 1, "distances_Å": {"Cu–N": 1.916}, "Hirshfeld_charge_e": -0.65, "Hirshfeld_spin": 0.1}], "zero_point_energy_eV": 2.929, "atoms_Å": "Cu 0.000 0.000 0.000; C -2.596 -1.819 -0.345; C -2.277 -0.996 -1.590; N -1.395 0.098 -1.309; C -1.174 0.882 -2.490; H -1.673 -2.249 0.078; H -3.043 -1.177 0.432; H -3.296 -2.644 -0.570; H -3.243 -0.626 -2.023; H -1.871 -1.690 -2.376; H -0.497 1.729 -2.278; H -2.122 1.317 -2.900; H -0.718 0.312 -3.341"}}], "run_times": ["ωB97X-D3(BJ) relaxations of a neutral species, with its vibrations, and its single points in four functionals and with spin–orbit coupling, and its ions at that structure, its Hartree–Fock orbitals and its dipole in small fields, in PySCF, 3 runs (1 to 13 atoms): 34 to 809 s each on 4 vCPUs (AMD EPYC).", "CCSD(T) in a quadruple-zeta basis, in PySCF, 6 runs (13 atoms): 299 to 3,734 s each on 16 vCPUs (AMD EPYC).", "search over the ions' shapes, conformers and spins, with the learned potential OrbMol-v2, 2 runs (12 to 13 atoms): 27 to 121 s each on 4 vCPUs (AMD EPYC, Intel Xeon).", "ωB97X-D3(BJ) relaxations of a cation, with its vibrations, and its single points in four functionals and with spin–orbit coupling, in PySCF, 3 runs (1 to 13 atoms): 14 to 528 s each on 4 vCPUs (AMD EPYC).", "ωB97X-D3(BJ) relaxations of an anion, with its vibrations, and its single points in four functionals and with spin–orbit coupling, in PySCF, 3 runs (1 to 13 atoms): 33 to 982 s each on 4 vCPUs (AMD EPYC).", "CCSD(T) in a quadruple-zeta basis, in PySCF, 3 runs (1 atoms): 12 to 32 s each on 4 vCPUs (AMD EPYC).", "CCSD(T) in a quadruple-zeta basis, in PySCF, 3 runs (12 atoms): 51 to 526 s each on 8 vCPUs (AMD EPYC)."]}